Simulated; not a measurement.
{"formula": "K2InGaO4", "space_group": "I-4", "property": "relaxed structure and formation energy", "method": {"name": "r²SCAN", "program": "dft", "known_error": "On oxides and halides in our tests, it missed measured formation enthalpies by 0.07 eV per atom and volumes by 1% on average. Its competing phases and elements may have used any of our builds. Put on one zero, their energies agreed within 0.13 meV per atom in nine of ten, but about one magnetic run in fifty ended in another state."}, "notes": ["A learned potential took the relaxation's first steps, and DFT finished it. No distortion of lower symmetry was looked for, except any that an order of spins or orbitals brings, so the crystal may be unstable against one.", "The hull is built from a list of measured and predicted phases of these elements, in the same method. Most of those were relaxed by a learned potential and then loosely by DFT, which in a few left the potential's cell as it was.", "A label such as K1 counts that element's sites, in the structure's order.", "The formation energy is relative to bcc K, tetragonal In, α-Ga and O₂ molecules.", "Our list of phases has no other structure of this formula, so none was compared.", "The gap in r²SCAN is typically 20 to 30% too narrow, by our tests."], "values": {"formation_energy_eV_per_atom": -1.874, "energy_above_hull_meV_per_atom": 58, "cohesive_energy_eV_per_atom": 4.16, "band_gap_eV": 2.84, "gap_is_direct": true, "least_direct_gap_eV": 2.84, "density_g_per_cm3": 4.12, "volume_Å3_per_atom": 16.45, "magnetic_order": "none", "dimensions_of_bonding": 3, "is_polar": false, "nearest_neighbours_Å": {"Ga–O": 1.85, "In–O": 2.05, "K–O": 2.65}, "neighbours": {"K1": "8 O (4 at 2.65 and 4 at 3.37 Å)", "K2": "8 O (4 at 2.74 and 4 at 3.35 Å)", "In": "4 O at 2.05 Å [InO₄ tetrahedron, angles 104 to 121°]", "Ga": "4 O at 1.85 Å [GaO₄ tetrahedron, angles 104 to 120°]", "O": "1 Ga at 1.85 Å, 1 In at 2.05 Å (Ga–O–In 127°) and 4 K (2 at 2.65 to 2.74 and 2 at 3.35 to 3.37 Å)"}, "shortest_distances_of_other_pairs_Å": {"K–K": 3.5, "K–In": 3.5, "K–Ga": 3.5, "In–Ga": 3.5}, "lowest_mixture_of_other_formulas": [{"formula": "KGaO2", "space_group": "Pbca", "share_of_atoms": 0.5, "formation_energy_eV_per_atom": -2.046, "structure_is_from": "the Materials Project"}, {"formula": "KInO2", "space_group": "R-3m", "share_of_atoms": 0.5, "formation_energy_eV_per_atom": -1.816, "structure_is_from": "the Materials Project"}], "energy_above_that_mixture_meV_per_atom": 58}, "structure": {"cell": {"a": 5.836, "c": 7.728}, "sites": [["K", "2a", 0, 0, 0], ["K", "2c", 0, 0.5, 0.25], ["In", "2b", 0, 0, 0.5], ["Ga", "2d", 0, 0.5, 0.75], ["O", "8g", 0.1487, 0.2686, 0.6301]], "relaxed_in": "r²SCAN", "before_relaxation": {"source": "a calculated one from the Alexandria database", "space_group": "I-4", "cell": {"a": 5.885, "c": 7.973}, "sites": [["K", "2a", 0, 0, 0], ["K", "2c", 0, 0.5, 0.25], ["In", "2b", 0, 0, 0.5], ["Ga", "2d", 0, 0.5, 0.75], ["O", "8g", 0.1483, 0.2683, 0.6305]]}}, "notes_on_the_results": {"notes": ["Through its 4 O, In shares corners with 4 Ga. Through its 4 O, Ga shares corners with 4 In. That count leaves out K.", "No moments survive from a start with parallel spins.", "The band gap is direct, at Γ."]}, "run_times": {"relaxation_and_ground_state": ["The learned potential PET-MAD, first guess at the structure, which DFT may not use (8 atoms): 11 s on 4 vCPUs (Intel Xeon).", "r²SCAN single point, 2 runs (8 atoms): 11 s (4×4×4 k-mesh, spin-polarised) and 16 s (7×7×7 k-mesh) on 4 vCPUs (Intel Xeon).", "r²SCAN relaxation (8 atoms, 4×4×4 k-mesh, 4 steps): 12 s on 4 vCPUs (Intel Xeon).", "r²SCAN single point with band energies, 2 runs (8 atoms, 4×4×4 k-mesh): 8 s (bands at 3 k-points) and 15 s (bands at 73 k-points) on 4 vCPUs (Intel Xeon).", "Together these used 4.9 vCPU-minutes."]}}